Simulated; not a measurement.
{"formula": "NaAgPb2Cl6", "space_group": "R3", "property": "refractive index and optical absorption", "method": {"name": "r²SCAN+rVV10 by independent particles, moved to HSE06's gap, without excitons, local fields, phonons or spin–orbit coupling", "program": "dft", "known_error": "In our tests on 54 crystals with direct gaps over 1.2 eV, it missed the refractive index measured below the gap by 3% on average, while Abbe numbers were about a quarter too high, and absorption near the edge was often only half the measured."}, "notes": ["If p, d or f levels of Pb form a band edge, spin–orbit coupling mixes them, which can brighten a weak or forbidden transition, though not one that parity forbids.", "The onsets share the error of HSE06's gap. In our tests on 56 compounds of Tl, Pb or Bi, HSE06 without spin–orbit coupling missed the measured gap by 0.5 eV on average, and was usually too wide.", "If this is a halide perovskite, its gap with the coupling is far too narrow: in our tests by 0.5 eV with germanium, and in static cubic cells by 1.1 to 2.1 with tin and 1.5 with lead.", "Coordinates of k are in the reciprocal axes of the conventional cell.", "The remaining notes are on the crystal's structure and ground state.", "r²SCAN+rVV10 puts Cu's and Ag's filled d levels too high, so such a compound's gap is typically 1 to 2 eV too narrow, and can close.", "With spin–orbit coupling a gap in r²SCAN+rVV10 is usually too narrow, so it needn't be nearer the real one than the gap without."], "caution": "Some of these results are doubtful; see the notes after them.", "structure": {"cell": {"a": 7.206, "c": 18.291}, "sites": [["Na", "3a", 0, 0, 0], ["Ag", "3a", 0, 0, 0.4945], ["Pb", "3a", 0, 0, 0.2066], ["Pb", "3a", 0, 0, 0.7038], ["Cl", "9b", 0.0291, 0.7205, 0.5995], ["Cl", "9b", 0.0284, 0.3082, 0.1005]], "relaxed_in": "r²SCAN+rVV10", "starting_structure": "a calculated one from the Alexandria database"}, "values": {"refractive_index_at_long_wavelengths": 1.93, "electronic_permittivity": 3.72, "refractive_index_at_589_nm": 1.98, "refractive_index_at_589_nm_by_polarisation": {"across c": 2.0, "along c": 1.95}, "birefringence_at_long_wavelengths": 0.038, "birefringence_at_589_nm": 0.043, "abbe_number": 25, "onset_of_direct_absorption_at_1_per_μm_eV": 4.71, "onset_above_band_gap_eV": 0.04, "onset_of_direct_absorption_at_10_per_μm_eV": 4.77, "direct_absorption_at_589_nm_per_μm": 0, "efficiency_of_an_ideal_solar_cell_0.5_μm_thick_by_direct_absorption_percent": 0.0}, "ground_state": {"method": "r²SCAN+rVV10", "program": "dft", "energy_above_hull_meV_per_atom": 49, "magnetic_order": "none"}, "notes_on_the_results": {"notes": ["Every transition is moved up by 0.92 eV, which makes the least direct gap 4.71 eV, as in HSE06. The band gap in HSE06 is 4.67 eV, and without phonons nothing is absorbed between the two.", "The transition across r²SCAN+rVV10's least direct gap, at a point near k = (0.09, 0.27, 0.38), is weak: its Kane energy 2|p|²/m is 0.19 eV, as a mean over polarisations (0.26 across c and 0.05 along c). The first transition at that point whose mean Kane energy is 1 eV or more lies 1.67 eV higher. But absorption is strong just above that gap, so the transition across the least direct gap doesn't describe the edge.", "The polarisations' onsets lie close together: their spread, from where one reaches 1 per μm to where all do, is 0.01 eV.", "Up to 12 eV, the mean ε₂, smoothed by 0.1 eV, has peaks of 3.9 at 6.1 eV and 7.0 at 6.8 eV.", "Spin–orbit coupling, which is left out, narrows the least direct gap by 1.01 eV, and may move the onsets by as much."]}, "run_times": {"this_property": ["HSE06 single point with band energies (10 atoms, 25 k-points, bands at 6 k-points): 20 s on 16 vCPUs (Intel Xeon).", "r²SCAN+rVV10 single point with independent-particle optics (10 atoms, 4×4×4 k-mesh, 99 bands, k·p interpolation between the k-points): 38 s on 4 vCPUs (Intel Xeon).", "r²SCAN+rVV10 single point with independent-particle optics (10 atoms, 4×4×4 k-mesh, 1 k-point for the optics, 25 empty bands): 73 s on 4 vCPUs (Intel Xeon).", "Together these used 13 vCPU-minutes."]}}